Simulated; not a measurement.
{"formula": "MgSiO3", "space_group": "Pbcn", "property": "Seebeck coefficient against doping and temperature", "of": {"carriers": "electrons"}, "method": {"name": "Boltzmann equation at a constant relaxation time, on HSE06's bands with spin–orbit coupling, as our own script fitted them to its levels and r²SCAN's", "program": "The DFT code and BoltzTraP2 26.3.1", "known_error": "In our only tests with gaps over 1 eV in r²SCAN, on three oxides and TiCoSb, whose gaps reach 2.2 eV, it fell short of all 14 measured coefficients, typically by a third. Our checks add no k-points between the lines that a note describes, so a value can occasionally be off by several times what they show, above all where many bands cross near an edge, as in a supercell."}, "notes": ["Each mass is that of one parabolic band with as many electrons and the same conductivity or Seebeck coefficient.", "The values without an axis are for grains of all orientations side by side.", "While one sign of carrier conducts, the coefficient depends on how the relaxation time changes with energy, and not on its length. The second set of values has scattering in proportion to the density of states, which in doped crystals missed measurements by more, nearly always falling short, and sometimes had the wrong sign.", "The highest power factor is sought among the dopings of 10¹⁷ to 10²¹ per cm³ that give the coefficient the carriers' own sign, and leave the Fermi level within 0.5 eV of the gap.", "Doping only moves the Fermi level in the static crystal's bands, which is crude at 10²¹ per cm³. Phonon drag and polarons are left out, and whether the crystal can be so doped or so heated isn't calculated.", "The remaining notes are on the crystal's structure and ground state.", "A real form can lie above another if it is made at high pressure or temperature. DFT can also misrank two forms, as r²SCAN puts rutile above anatase, and hcp Co above bcc.", "The gap in r²SCAN is typically 20 to 30% too narrow, by our tests."], "values": {"net_doping_per_cm3": [1e+18, 1e+19, 1e+20, 1e+21], "seebeck_coefficient_microvolt_per_K": {"300 K": [-387, -198, -61, null], "600 K": [-477, -282, -112, null], "900 K": [-531, -334, -153, null]}, "seebeck_coefficient_with_scattering_by_density_of_states_microvolt_per_K": {"300 K": [-343, -158, -40, null], "600 K": [-431, -238, -78, null], "900 K": [-482, -287, -112, null]}, "seebeck_coefficient_by_axis_microvolt_per_K": {"a": {"300 K": [-387, null, -61, null], "600 K": [null, null, -112, null], "900 K": [-531, -334, -153, null]}, "b": {"300 K": [-387, -198, -61, null], "600 K": [-477, -282, -112, null], "900 K": [-530, -334, -152, null]}, "c": {"300 K": [-387, -198, -61, null], "600 K": [-478, -282, -113, null], "900 K": [-531, -334, -153, null]}}, "conductivity_over_relaxation_time_1e18_per_ohm_m_s": {"300 K": [0.063, 0.63, 6.1, null], "600 K": [0.062, 0.62, 6.0, null], "900 K": [0.061, 0.61, 5.9, null]}, "conductivity_over_relaxation_time_by_axis_1e18_per_ohm_m_s": {"a": {"300 K": [0.063, null, 6.0, null], "600 K": [null, null, 5.9, null], "900 K": [0.06, 0.6, 5.8, null]}, "b": {"300 K": [0.063, 0.63, 6.1, null], "600 K": [0.062, 0.62, 6.0, null], "900 K": [0.06, 0.6, 5.9, null]}, "c": {"300 K": [0.065, 0.64, 6.2, null], "600 K": [0.063, 0.63, 6.1, null], "900 K": [0.062, 0.62, 6.0, null]}}, "fermi_level_above_the_conduction_band_bottom_eV": {"300 K": [-0.05, 0.02, 0.17, null], "600 K": [-0.16, -0.03, 0.16, null], "900 K": [-0.28, -0.1, 0.14, null]}, "conductivity_mass_in_electron_masses": {"300 K": [0.44, 0.45, 0.46, null], "600 K": [0.45, 0.46, 0.47, null], "900 K": [0.46, 0.47, 0.48, null]}, "seebeck_mass_in_electron_masses": {"300 K": [0.44, 0.44, 0.45, null], "600 K": [0.44, 0.44, 0.45, null], "900 K": [0.45, 0.45, 0.45, null]}, "highest_power_factor_over_relaxation_time_1e10_W_per_m_K2_s": {"300 K": 2.8, "600 K": 7.7, "900 K": 14}, "doping_at_that_power_factor_per_cm3": {"300 K": 3e+19, "600 K": 7e+19, "900 K": 1e+20}, "seebeck_coefficient_at_that_power_factor_microvolt_per_K": {"300 K": -130, "600 K": -131, "900 K": -132}, "gap_of_these_bands_eV": 6.63}, "structure": {"cell": {"a": 9.264, "b": 8.726, "c": 5.318}, "sites": [["Mg", "4c", 0, 0.0962, 0.25], ["Mg", "4c", 0, 0.7372, 0.25], ["Si", "8d", 0.2078, 0.4088, 0.0663], ["O", "8d", 0.1181, 0.0939, 0.5783], ["O", "8d", 0.123, 0.2502, 0.0696], ["O", "8d", 0.1505, 0.4753, 0.79]], "relaxed_in": "r²SCAN", "starting_structure": "a measured one from the Crystallography Open Database"}, "ground_state": {"method": "r²SCAN", "program": "dft", "energy_above_hull_meV_per_atom": 6, "magnetic_order": "none"}, "notes_on_the_results": {"notes": ["The bands are r²SCAN's, corrected by a fit to HSE06's own levels at 36 k-points. Near the edges the fit misses a point that is left out of it by about 1 meV, on average.", "The bands have a gap of 6.63 eV, against a gap of 5.54 eV in r²SCAN with spin–orbit coupling.", "Within 0.3 eV of their bottom, the conduction bands have minima at Γ (one valley).", "The sums count the calculated bands' states within 1.2 eV of the band edges, with BoltzTraP2's limit on the Fermi function's argument (fd._FD_XMAX) set to 60. For the second set, our script finds the mean squared velocity at each energy in bins of 0.005 meV, on up to eight randomly shifted k-meshes.", "BoltzTraP2 interpolated the bands from 246 k-points that symmetry leaves distinct, and misses further points near the edges by about 1 meV. The crystal's lattice planes lie up to 9.3 Å apart, so each k-point near a band edge was put on a line of 12 across the zone, at right angles to those planes. As a check, the sums were repeated with lines of half as many, and with a Fourier series that is smoother from one line to the next, each time with other random shifts. That changes the given tables of Seebeck coefficients and conductivities by 5% or less, with a coefficient's size taken as at least 86 μV/K and at most 500. Any that it changes by over 5%, or doesn't give, is null, as is an axis's coefficient wherever its conductivity is. So is any mass or power factor that rests on one, or itself changes by over 10%, or whose best doping isn't settled.", "A Seebeck coefficient is also null where the Fermi level would lie over 0.5 eV beyond the gap, which wasn't calculated.", "The remaining notes are on the crystal's structure and ground state.", "The crystal lies 6 meV per atom above another structure of this formula, a measured one (COD 1548551) in space group P2_1/c."]}, "run_times": {"this_property": ["r²SCAN+SOC single point with band energies, 4 runs (40 atoms, 24 k-points): from 23 s (bands at 6 k-points) to 64 s (bands at 53 k-points) on 16 vCPUs, summing to 2.7 min.", "Gaussian-process model of a hybrid's correction to the bands, 3 runs: 1 to 2 s each on 4 vCPUs (Intel Xeon), summing to 5 s.", "HSE06+SOC single point with band energies, 5 runs (40 atoms, 8 k-points, bands at 6 k-points, light settings): 60 s to 1.7 min each on 32 vCPUs (AMD EPYC), summing to 7.5 min.", "r²SCAN+SOC single point with band energies, 3 runs (40 atoms, 24 k-points): from 3.2 min (bands at 56 k-points) to 10 min (bands at 57 k-points) on 16 vCPUs (Intel Xeon), summing to 21 min.", "BoltzTraP2, band interpolation and Boltzmann transport, 3 runs (40 atoms, 22 bands): from 25 s (246 irreducible k-points) to 28 s (175 irreducible k-points) on 4 vCPUs (AMD EPYC), summing to 81 s.", "BoltzTraP2, band interpolation and search for valleys (40 atoms, 22 bands, 82 irreducible k-points): 2 s on 4 vCPUs (AMD EPYC).", "Together these used 10 vCPU-hours."]}}